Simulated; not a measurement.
{"formula": "CeSeF", "space_group": "P4/nmm", "property": "band gap", "method": {"name": "HSE06, without phonons or spin–orbit coupling", "program": "dft", "known_error": "We have no test on such magnets, and in our tests on 44 magnetic insulators of 3d metals HSE06 missed the measured gap by 0.7 eV on average."}, "notes": ["The remaining notes are on the crystal's structure and ground state.", "r²SCAN leaves the 4f electron of trivalent Ce at the Fermi level, which can make an insulator a metal. A partly filled 4f shell has several states in r²SCAN, and a calculation can end in one that is up to 0.1 eV per atom above the lowest.", "r²SCAN can choose the wrong magnetic order, or give one to a crystal that really has none."], "caution": "The crystal's structure or ground state is in some doubt; see the notes after the results.", "values": {"band_gap_eV": 1.89, "gap_type": "direct", "valence_top_at": "Γ", "conduction_bottom_at": "Γ", "least_direct_gap_eV": 1.89}, "structure": {"origin_choice": 2, "cell": {"a": 4.097, "c": 7.17}, "sites": [["Ce", "2c", 0.25, 0.25, 0.2183], ["Se", "2c", 0.25, 0.25, 0.6498], ["F", "2a", 0.75, 0.25, 0]], "relaxed_in": "r²SCAN", "starting_structure": "a calculated one, made by putting other elements into a structure from the Materials Project or the Crystallography Open Database and relaxing it with the learned potential PET-OMat"}, "ground_state": {"method": "r²SCAN", "program": "dft", "energy_above_hull_meV_per_atom": 0, "band_gap_eV": 0.58, "magnetic_order": "antiferromagnetic", "kind_of_order_is_decided_in_this_method": false}, "notes_on_the_results": {"notes": ["The remaining notes are on the crystal's structure and ground state.", "The magnetic order is undecided, since the lowest states are too close to rank with confidence.", "The gap depends on the order: in r²SCAN and on the same k-points, another state, with a net moment of 1.0 μB per formula unit, has a gap that is 0.13 eV narrower.", "A distortion to a lower symmetry strains the crystal by up to 0.3%, which is averaged out in the structure that is given."]}, "run_times": {"this_property": ["HSE06 single point with band energies (6 atoms, 75 k-points, bands at 6 k-points, spin-polarised): 3.2 min on 16 vCPUs (Intel Xeon)."]}}